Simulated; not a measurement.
{"formula": "FePtSb4", "space_group": "P2/m", "property": "electric field gradients and quadrupole couplings", "method": {"name": "r²SCAN", "program": "dft", "known_error": "These runs use the DFT code's usual PAW data, as the ground state did."}, "notes": ["The gradients are for atoms at rest. Vzz is the tensor's principal value of largest size. A coupling is the size of eQVzz/h, for the isotope's tabulated quadrupole moment Q (Stone, IAEA, INDC(NDS)-0833, 2021). A site's number counts its element's sites in the structure's order.", "Spin–orbit coupling is left out, which can move the gradients at and beside Pt and Sb. In our tests it moved some heavy elements' by next to nothing, and Bi's in Bi₂Se₃ by over half.", "We haven't compared a gradient at Pt with measurement, so the known error doesn't cover it.", "The gradients are those of the magnetic state, whose order, uneven filling of the orbitals or slight distortion can give a site a gradient or an asymmetry that the structure's symmetry forbids. Where it makes a site's atoms differ, the largest is given. An NQR line leaves out the hyperfine field of that order, which would split it.", "The remaining notes are on the crystal's structure and ground state.", "r²SCAN puts the magnetic metals Cr, Fe and Co too low in energy beside many of their compounds, so one that has been made can seem unstable, most of all where that element is among its competing phases.", "r²SCAN can give a metal moments that are too large, or that the real one lacks, and can choose the wrong order."], "caution": "Some of these results are doubtful; see the notes after them.", "values": {"sites": {"Fe": {"Vzz_1e21_V_per_m2": -10.1, "asymmetry": 0.57}, "Pt": {"Vzz_1e21_V_per_m2": 12.8, "asymmetry": 0.46, "Vzz_axis": "along b"}, "Sb1": {"Vzz_1e21_V_per_m2": -19.4, "asymmetry": 0.31, "isotope": "121Sb", "quadrupole_coupling_size_MHz": 254, "highest_NQR_line_MHz": 74.9}, "Sb2": {"Vzz_1e21_V_per_m2": 12.0, "asymmetry": 0.47, "isotope": "121Sb", "quadrupole_coupling_size_MHz": 157, "highest_NQR_line_MHz": 45.3}}}, "structure": {"cell": {"a": 5.486, "b": 3.742, "c": 6.527, "beta": 89.51}, "sites": [["Fe", "1a", 0, 0, 0], ["Pt", "1h", 0.5, 0.5, 0.5], ["Sb", "2m", 0.1927, 0, 0.6466], ["Sb", "2n", 0.2889, 0.5, 0.1314]], "relaxed_in": "r²SCAN", "starting_structure": "a calculated one, made by putting other elements into a structure from the Materials Project or the Crystallography Open Database and relaxing it with the learned potential PET-OMat"}, "ground_state": {"method": "r²SCAN", "program": "dft", "energy_above_hull_meV_per_atom": 52, "magnetic_order": "antiferromagnetic"}, "notes_on_the_results": {"notes": ["By Löwdin's projections in the DFT code, Pt's d orbitals hold 8.97 electrons, and dxy + dx²−y² − (dxz + dyz)/2 − dz² is −0.05, with z along the axis of Vzz. These counts move charge from anions to cations, so they compare only between sites with like neighbours, and to about 0.03 electron. A positive imbalance makes Vzz more positive, but uneven p orbitals, which aren't counted, often outweigh it.", "The gradient at Pt is what is left of large parts that cancel.", "At Fe, Sb1 and Sb2, a coarser mesh of k-points may change the gradient by up to a quarter, or by 0.04 × 10²¹ V/m² where it is small."]}, "run_times": {"this_property": ["r²SCAN single point with electric field gradients (12 atoms, 720 k-points, spin-polarised): 71 s on 16 vCPUs (Intel Xeon).", "r²SCAN single point with electric field gradients on a coarser k-mesh as a check (12 atoms, 336 k-points, spin-polarised): 36 s on 16 vCPUs (Intel Xeon).", "r²SCAN single point (12 atoms, 336 k-points, spin-polarised): 1.7 min on 16 vCPUs (Intel Xeon).", "Together these used 55 vCPU-minutes."]}}